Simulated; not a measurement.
{"formula": "LaPdSb2", "space_group": "P4/nmm", "property": "surface energy and work function", "of": {"face": "(0 0 1)", "terminations": ["2 Sb, with La at 2.54 Å beneath it as cut", "La, with Sb at 1.06 Å beneath it as cut"]}, "method": {"name": "r²SCAN+rVV10 on a slab", "program": "dft", "known_error": "In our r²SCAN tests, work functions were 0.2 eV too low on average and up to 0.7 (37 faces of 16 crystals), and five elements' mean surface energies within 21% of measurement; compounds' are untested."}, "notes": ["The surface stress is rough: in our test on one face of a metal, it went from 0.8 to 1.9 N/m with the mesh and the thickness.", "The cut breaks 19.7 La–Sb (3.39 Å) bonds per nm², for the two new faces together.", "The slab's two sides differ, so its energy and stress are their means, and any pair of numbers is in the order of the terminations.", "The slab is bare and stoichiometric. A learned potential (PET-OMat) chose its cut and starting positions, from which r²SCAN+rVV10 relaxed it, with its middle held. A reconstruction may have been missed, and no other thickness was tried.", "The values leave out spin–orbit coupling."], "values": {"mean_surface_energy_J_per_m2": 1.08, "work_function_eV": [5.43, 2.61], "mean_tensile_surface_stress_averaged_over_directions_N_per_m": 0.7, "outer_atoms_move_out_from_slab_middle_A": [{"Sb": 0.03}, {"La": -0.39}]}, "structure": {"origin_choice": 2, "cell": {"a": 4.502, "c": 10.105}, "sites": [["La", "2c", 0.25, 0.25, 0.2492], ["Pd", "2a", 0.75, 0.25, 0], ["Sb", "2b", 0.75, 0.25, 0.5], ["Sb", "2c", 0.25, 0.25, 0.8557]], "relaxed_in": "r²SCAN+rVV10", "starting_structure": "a calculated one from the Materials Project", "slab": {"atoms": 16, "thickness_A": 20.2, "surface_cell": {"a": 4.5, "b": 4.5, "gamma": 90.0}}}, "ground_state": {"method": "r²SCAN+rVV10", "program": "dft", "energy_above_hull_meV_per_atom": 10, "magnetic_order": "none"}, "notes_on_the_results": {"notes": ["Another cut of this face gives 1.03 J/m²."]}, "run_times": {"this_property": ["The learned potential PET-OMat, first guess at the structure, which DFT may not use (8 atoms): 11 s on 4 vCPUs (AMD EPYC).", "The learned potential PET-OMat, screening and relaxations of candidate slabs, 3 runs (at most 112 atoms): from 29 s (1 face) to 4.7 min (12 faces) on 16 vCPUs (AMD EPYC), summing to 6.0 min.", "r²SCAN+rVV10 relaxation in a fixed cell, 4 runs (cell with vacuum): from 21 s (16 atoms, 64 k-points, 5 steps) to 74 s (24 atoms, 32 k-points, 7 steps) on 16 vCPUs (AMD EPYC), summing to 4.0 min.", "r²SCAN+rVV10 single point, 8 runs: from 12 s (8 atoms, 1,008 k-points) to 76 s (32 atoms, 72 k-points, cell with vacuum) on 16 vCPUs (AMD EPYC), summing to 4.9 min.", "Together these used 4.0 vCPU-hours.", "These runs were for 4 cuts of its faces together."]}}